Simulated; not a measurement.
{"formula": "Bi2FeGaO6", "space_group": "P1", "property": "effective masses", "method": {"name": "r²SCAN+U without spin–orbit coupling or phonons, as the bare bands' conductivity masses, averaged over each edge's carriers at 300 K", "program": "The DFT code and BoltzTraP2 26.3.1", "known_error": "We have no test on magnets, whose masses depend strongly on the functional and the U."}, "notes": ["A carrier's mass is the harmonic mean over directions.", "The distance to the next band is the least at one k-point, among the states within 0.1 eV of the edge.", "Spin–orbit coupling on its heavy atoms can change the masses markedly.", "The moments are held in their order, which a real crystal may have lost at 300 K. Another order, even of nearly the same energy, can halve or double a heavy mass.", "These masses can depend strongly on the U, and with the same U two codes differed by a quarter in one of our tests. Real carriers in such a crystal may hop as small polarons, which are left out.", "The remaining notes are on the crystal's structure and ground state.", "In our tests on oxides, the gap in r²SCAN with a U missed measured ones by 0.5 eV on average, and was about as often too wide as too narrow.", "With spin–orbit coupling a gap in r²SCAN+U is usually too narrow, so it needn't be nearer the real one than the gap without.", "r²SCAN+U can choose the wrong magnetic order, or give one to a crystal that really has none."], "values": {"electron_mass_mₑ": 0.53, "electron_masses_by_direction_mₑ": {"at 11° from [1−11]": 0.48, "at 7° from [110]": 0.55, "at 4° from [10−1]": 0.57}, "electron_density_of_states_mass_mₑ": 0.5, "effective_density_of_conduction_states_at_300_K_per_cm3": 8.8e+18, "distance_to_the_next_conduction_band_of_its_spin_eV": 0.27, "hole_mass_mₑ": 1.5, "hole_masses_by_direction_mₑ": {"at 14° from the normal to the bc plane": 0.98, "at 13° from [01−1]": 1.3, "at 5° from [011]": 6.4}, "hole_density_of_states_mass_mₑ": 2.0, "effective_density_of_valence_states_at_300_K_per_cm3": 7.2e+19, "distance_to_the_next_valence_band_of_its_spin_eV": 0.06}, "structure": {"cell": {"a": 3.812, "b": 5.996, "c": 6.049, "alpha": 75.39, "beta": 87.4, "gamma": 87.63}, "sites": [["Bi", "1a", 0, 0, 0], ["Bi", "1a", -0.0485, 0.5078, 0.5097], ["Fe", "1a", 0.5426, 0.5333, 0.0449], ["Ga", "1a", 0.5436, 0.0289, 0.5475], ["O", "1a", 0.0449, 0.0831, 0.6183], ["O", "1a", 0.0405, 0.6066, 0.1032], ["O", "1a", 0.5599, 0.3389, 0.3614], ["O", "1a", 0.5432, 0.8669, 0.8722], ["O", "1a", 0.5854, 0.8196, 0.3733], ["O", "1a", 0.592, 0.3549, 0.8374]], "relaxed_in": "r²SCAN+U (U = 2.5 eV on Fe)", "starting_structure": "a calculated one from the Materials Project"}, "ground_state": {"method": "r²SCAN+U", "program": "dft", "energy_above_hull_meV_per_atom": 20, "magnetic_order": "antiferromagnetic"}, "notes_on_the_results": {"notes": ["The magnetic cell is twice as large as the crystal's primitive cell. That folds the bands, so the next band can be the same one, brought from another wavevector."]}, "run_times": {"this_property": ["r²SCAN+U single point with band energies, 5 runs (20 atoms, 150 k-points, spin-polarised): from 66 s (bands at 112 k-points) to 2.0 min (bands at 297 k-points) on 16 vCPUs (AMD EPYC), summing to 8.0 min.", "BoltzTraP2, band interpolation and Boltzmann transport (20 atoms, 14 bands, 634 irreducible k-points): 15 s on 4 vCPUs (AMD EPYC).", "Together these used 2.1 vCPU-hours."]}}